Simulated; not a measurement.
{"formula": "Mg5PtAu4", "space_group": "P4/mmm", "property": "relaxed structure and formation energy", "method": {"name": "r²SCAN", "program": "dft", "known_error": "On alloys and other crystals with few anions or none in our tests, it missed measured formation enthalpies by 0.05 eV per atom and volumes by 1.5% on average. Its competing phases and elements may have used any of our builds. Put on one zero, their energies agreed within 0.13 meV per atom in nine of ten, but about one magnetic run in fifty ended in another state."}, "notes": ["A learned potential took the relaxation's first steps, and DFT finished it. No distortion of lower symmetry was looked for, except any that an order of spins or orbitals brings, so the crystal may be unstable against one.", "The values with spin–orbit coupling rest on a further run, with no atom moved. All the others leave it out.", "The hull is built from a list of measured and predicted phases of these elements, in the same method. Most of those were relaxed by a learned potential and then loosely by DFT, which in a few left the potential's cell as it was.", "In our tests the cohesive energies of 22 transition metals missed by 0.4 eV per atom on average, and a compound carries its elements' errors in proportion.", "The states at the Fermi level are averaged over about 0.1 eV.", "A label such as Mg1 counts that element's sites, in the structure's order.", "The formation energy is relative to hcp Mg, fcc Pt and fcc Au.", "Our list of phases has no other structure of this formula, so none was compared."], "structure": {"cell": {"a": 3.225, "c": 16.425}, "sites": [["Mg", "1a", 0, 0, 0], ["Mg", "2g", 0, 0, 0.2039], ["Mg", "2g", 0, 0, 0.4076], ["Pt", "1d", 0.5, 0.5, 0.5], ["Au", "2h", 0.5, 0.5, 0.1018], ["Au", "2h", 0.5, 0.5, 0.3056]], "relaxed_in": "r²SCAN", "before_relaxation": {"source": "a calculated one from the Alexandria database", "space_group": "P4/mmm", "cell": {"a": 3.282, "c": 16.375}, "sites": [["Mg", "1a", 0, 0, 0], ["Mg", "2g", 0, 0, 0.2029], ["Mg", "2g", 0, 0, 0.4072], ["Pt", "1d", 0.5, 0.5, 0.5], ["Au", "2h", 0.5, 0.5, 0.1018], ["Au", "2h", 0.5, 0.5, 0.3049]]}}, "values": {"formation_energy_eV_per_atom": -0.665, "energy_above_hull_meV_per_atom": 6, "cohesive_energy_eV_per_atom": 3.46, "band_gap_eV": 0.0, "states_at_fermi_level_per_eV_per_atom": 0.27, "unenhanced_sommerfeld_coefficient_mJ_per_K2_per_mol_of_atoms": 0.64, "density_g_per_cm3": 10.74, "volume_Å3_per_atom": 17.08, "magnetic_order": "none", "formation_energy_with_spin_orbit_eV_per_atom": -0.664, "band_gap_with_spin_orbit_eV": 0.0, "states_at_fermi_level_with_spin_orbit_per_eV_per_atom": 0.28, "dimensions_of_bonding": 3, "is_polar": false, "nearest_neighbours_Å": {"Mg–Pt": 2.74, "Mg–Au": 2.83}, "neighbours": {"Mg1": "8 Au at 2.83 Å and 4 Mg at 3.22 Å", "Mg2": "8 Au at 2.83 Å and 4 Mg at 3.22 Å", "Mg3": "4 Pt at 2.74 Å, 4 Au at 2.83 Å and 5 Mg (1 at 3.03 and 4 at 3.22 Å)", "Pt": "8 Mg at 2.74 Å, 2 Au at 3.19 Å and 4 Pt at 3.22 Å", "Au1": "8 Mg at 2.83 Å and 4 Au at 3.22 Å", "Au2": "8 Mg at 2.83 Å, 1 Pt at 3.19 Å and 4 Au at 3.22 Å"}, "lowest_mixture_of_other_formulas": [{"formula": "MgAu", "space_group": "Pm-3m", "share_of_atoms": 0.8, "formation_energy_eV_per_atom": -0.61, "structure_is_from": "the Materials Project"}, {"formula": "MgPt", "space_group": "P4/mmm", "share_of_atoms": 0.2, "formation_energy_eV_per_atom": -0.912, "structure_is_by_analogy": true}], "energy_above_that_mixture_meV_per_atom": 6}, "notes_on_the_results": {"notes": ["The relaxed crystal is itself among the listed phases, one from Alexandria.", "No lower state came from starting with parallel or opposed spins."]}, "run_times": {"relaxation_and_ground_state": ["The learned potential PET-MAD, first guess at the structure, which DFT may not use (10 atoms): 17 s on 4 vCPUs (AMD EPYC).", "r²SCAN single point, 6 runs (10 atoms): from 10 s (50 k-points, spin-polarised) to 19 s (256 k-points, spin-polarised, light settings) on 4 vCPUs (AMD EPYC), summing to 85 s.", "r²SCAN single point, 4 runs (20 atoms, 128 k-points, spin-polarised, light settings): 11 to 16 s each on 16 vCPUs (AMD EPYC), summing to 53 s.", "r²SCAN relaxation, 2 runs (10 atoms): 8 s (256 k-points, 7 steps) and 11 s (484 k-points, 6 steps) on 16 vCPUs (AMD EPYC).", "r²SCAN single point with band energies (10 atoms, 288 k-points, bands at 145 k-points): 10 s on 16 vCPUs (AMD EPYC).", "r²SCAN single point with density of states (10 atoms, 100 k-points, 800-point k-mesh for the density of states): 11 s on 4 vCPUs (AMD EPYC).", "r²SCAN+SOC single point with density of states (10 atoms, 100 k-points, 800-point k-mesh for the density of states): 21 s on 16 vCPUs (AMD EPYC).", "Together these used 35 vCPU-minutes."]}}